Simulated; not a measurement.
{"formula": "KLiY2Se4", "space_group": "Cmcm", "property": "band gap", "method": {"name": "HSE06, without phonons or spin–orbit coupling, but for the values that name the coupling", "program": "dft", "known_error": "In our tests on 150 semiconductors to which it gave 1 to 4 eV, HSE06 missed the measured gap by 0.3 eV on average, and was up to about 1 eV too narrow in ionic ones."}, "notes": ["HSE06's band edges were sought on its k-mesh, at points where the ground state's bands lie at or near their edges, and where its own levels pointed to a narrower gap. So a place that symmetry doesn't fix is usually taken from those bands, and is only rough.", "The change that spin–orbit coupling makes to the gap is from HSE06 made self-consistent with it.", "In our tests on 16 gaps under 4 eV, HSE06 with the coupling was 0.2 eV narrower than measured on average, and it can be 1 eV narrower in an ionic crystal.", "Coordinates of k are in the reciprocal axes of the conventional cell."], "values": {"band_gap_eV": 2.31, "gap_type": "indirect", "valence_top_at": "Γ", "conduction_bottom_at": "zone-boundary point k = (0, 1, 0)", "least_direct_gap_eV": 2.49, "least_direct_gap_at": "near k = (0, 1, 0.33)", "band_gap_with_spin_orbit_eV": 2.18, "least_direct_gap_with_spin_orbit_eV": 2.46}, "structure": {"cell": {"a": 4.156, "b": 13.786, "c": 14.434}, "sites": [["K", "4c", 0, 0.11, 0.25], ["Li", "4c", 0, 0.8356, 0.25], ["Y", "8f", 0, 0.3658, 0.0624], ["Se", "4a", 0, 0, 0], ["Se", "4c", 0, 0.4314, 0.25], ["Se", "8f", 0, 0.2662, 0.6099]], "relaxed_in": "r²SCAN+rVV10", "starting_structure": "a calculated one from the Alexandria database"}, "ground_state": {"method": "r²SCAN+rVV10", "program": "dft", "energy_above_hull_meV_per_atom": 26, "band_gap_eV": 1.85, "magnetic_order": "none"}, "run_times": {"this_property": ["HSE06 single point with band energies, 2 runs (16 atoms, bands at 3 k-points): 9 s (12 k-points) and 15 s (24 k-points) on 16 vCPUs (AMD EPYC).", "r²SCAN+SOC single point with band energies (16 atoms, 24 k-points, with a search for the band edges over many further k-points): 20 s on 16 vCPUs (Intel Xeon).", "HSE06+SOC single point with band energies (16 atoms, 12 k-points, bands at 1 k-point): 41 s on 32 vCPUs (AMD EPYC).", "r²SCAN single point, 2 runs (16 atoms): 13 s (24 k-points) and 36 s (96 k-points) on 4 vCPUs (Intel Xeon).", "r²SCAN single point with band energies (16 atoms, 24 k-points, bands at 60 k-points): 15 s on 16 vCPUs (Intel Xeon).", "r²SCAN single point with band energies (16 atoms, 24 k-points, bands at 25 k-points): 25 s on 4 vCPUs (Intel Xeon).", "Together these used 43 vCPU-minutes."]}}